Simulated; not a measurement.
{"formula": "KNaAg2Se2", "space_group": "P-3m1", "property": "electric field gradients and quadrupole couplings", "method": {"name": "r²SCAN+rVV10", "program": "dft", "known_error": "In our tests on 74 crystals, 83 quadrupole couplings of various elements lay typically 10% from the measured ones, and within 25% four times in five, though small ones can be far off."}, "notes": ["The gradients are for atoms at rest. Vzz is the tensor's principal value of largest size. A coupling is the size of eQVzz/h, for the isotope's tabulated quadrupole moment Q (Stone, IAEA, INDC(NDS)-0833, 2021).", "The remaining notes are on the crystal's structure and ground state.", "r²SCAN+rVV10 puts Cu's and Ag's filled d levels too high, so such a compound's gap is typically 0.6 to 1.1 eV too narrow, and can close."], "values": {"sites": {"K": {"Vzz_1e21_V_per_m2": -0.159, "asymmetry": 0.0, "isotope": "39K", "quadrupole_coupling_size_MHz": 0.231, "highest_NQR_line_MHz": 0.116}, "Na": {"Vzz_1e21_V_per_m2": 0.26, "asymmetry": 0.0, "Vzz_axis": "along c", "isotope": "23Na", "quadrupole_coupling_size_MHz": 0.655, "highest_NQR_line_MHz": 0.327}, "Ag": {"Vzz_1e21_V_per_m2": 14.2, "asymmetry": 0.0}, "Se": {"Vzz_1e21_V_per_m2": -14.9, "asymmetry": 0.0}}}, "structure": {"cell": {"a": 4.524, "c": 8.032}, "sites": [["K", "1a", 0, 0, 0], ["Na", "1b", 0, 0, 0.5], ["Ag", "2d", "1/3", "2/3", 0.2993], ["Se", "2d", "1/3", "2/3", 0.727]], "relaxed_in": "r²SCAN+rVV10", "starting_structure": "a calculated one from the Alexandria database"}, "ground_state": {"method": "r²SCAN+rVV10", "program": "dft", "energy_above_hull_meV_per_atom": 23, "magnetic_order": "none"}, "run_times": {"this_property": ["r²SCAN+rVV10 single point with electric field gradients (6 atoms, 320 k-points): 14 s on 4 vCPUs (Intel Xeon)."]}}